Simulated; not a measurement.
{"film": "amorphous In–Ga oxide (In:Ga = 1:2)", "defect": "an oxygen vacancy", "method": "Plane-wave PAW DFT in VASP 6.6.1, with the potentials In_d, Ga_d_GW, Zn, O and H, at 450 eV, in a periodic amorphous cell of about 72 metal atoms, made self-consistent at the one k-point (¼, ¼, ¼). Each run begins with a rough one in PBEsol, which in a charged cell gives a BRMIX warning, as it starts from neutral atoms. Every run is a single point at a structure that r²SCAN relaxed in our DFT code, in a cell that a learned potential had quenched. A defect's structure is a minimum from a search about one site. It needn't be the lowest there, nor its charge the stable one. The cell has one defect for about 100 O, and a uniform background cancels any charge. Its O are matched to the perfect film's by the least movement, which also names any vacant site, and a distance from the defect is from the nearest of that site and its H. The O K edge is the absorption of X-rays by one O's 1s electron, in the dipole approximation, as the mean of three polarisations. The cell is made self-consistent, without spin, with a whole 1s electron or half of one taken from that O and from the cell, in the meta-GGA r²SCAN or LAK. With that density held, the empty levels are found at four special k-points. A line's energy is its level, plus the cost in total energy of the whole hole in the same functional, plus one constant for each method, which puts crystalline ZnO's highest peak at 537.6 eV, the median of seven published spectra, which span 1.1 eV. Lines are Gaussians, 1 eV wide at half height, and there are no vibrations or excitations of a second electron. Everything is for 528 to 548 eV. The edge is where the cross-section first reaches 0.25 Mb, the mean energy is weighted by it, and a peak is a maximum that stands out by 3% of the highest. An initial-state shift is the depth of r²SCAN's 1s level with no hole, less the mean in the perfect cell. For that, the levels of the half of the atoms that lie furthest from the defect are aligned with the perfect cell's. The O is the hydroxyl's, or at a vacancy the one within 4 Å whose level the vacancy changes most, up or down. It's compared with the O at the same site of the perfect film. A film's spectrum would be the mean over all its O. The initial-state shifts aren't corrected for the charged defect's periodic images or background. In, Ga and Zn count as bonded to O within 2.65, 2.35 and 2.5 Å, and to H within 2.45, 2.2 and 2.25, and H to O within 1.3.", "film's_making": "The film is modelled by 8 cubic, periodic and stoichiometric cells of 180 atoms, with no surface and no hydrogen of their own. A learned potential cooled each from a melt, at 10 K/ps from 1,900 to 700 K, at no pressure. r²SCAN relaxed the cells to zero pressure, though a cube keeps a shear stress of about 1 GPa, and aged them: it put a vacancy (neutral, and +2) or a proton at each O, or a hydride beside each metal atom, relaxed, undid that and relaxed again, and kept any form that was over 0.04 eV lower with no O–O or metal–metal bond. A wider search can still find lower ones. A sputtered or ALD film isn't made so, and its structure may differ.", "known_errors": "At three sites in r²SCAN with a whole hole, a 3×3×3 mesh in place of the four k-points changed the cross-section by 1% on average, and moved the edge and peaks by at most 0.1 eV, though a faint peak can come or go. No larger cell was tried, and no second code has repeated a spectrum.", "lab_check": "Six measured peaks of crystalline β-Ga₂O₃, In₂O₃ and Mg(OH)₂ were compared with our nearest ones. On the scale that we had fixed beforehand, from the highest peaks of ZnO and MgO, r²SCAN's with a whole hole were 1.0 eV off on average, or 30% of the peaks' spacing, which misses our bar of 15%. That matched different peaks of MgO, so after seeing the spectra we set the scale here on ZnO alone. On it the miss is 0.5 eV (15%) with a whole hole in either functional, which is no fresh test. Half a hole does as well on the oxides, but gives no separate first peak in the hydroxide. The heights weren't checked, and we found no measured spectrum of a film like these or of a defect.", "series": "O K edges: oxygen vacancies in amorphous In–Ga oxide (In:Ga = 1:2)", "cell": {"name": "cell 3, site 121", "atoms_with_no_defect": "In24 Ga48 O108", "side_Å": 12.97, "film's_density_g/cm³": 5.82}, "charge": "+2", "metals_about_the_vacant_site_in_the_perfect_film": "InGa2", "atoms_within_4_Å_of_the_defect_or_described_below,_by_their_numbers_in_this_cell,_xyz_in_Å": "the vacant site: 0.00 0.00 0.00; O 94: 0.58 -1.17 0.61; Ga 48: -0.20 0.19 1.71; Ga 50: -1.14 0.83 -1.41; O 137: -1.46 -0.96 -1.27; O 164: 0.56 0.93 -2.25; O 135: -1.69 1.86 0.04; In 18: 2.33 -0.92 -0.43; O 112: 0.35 1.97 1.72; O 123: -2.01 -0.27 1.83; O 114: 2.77 1.07 0.25; Ga 34: 0.15 -2.98 0.10; Ga 51: -2.67 -1.42 0.27; O 170: 0.71 -0.29 3.26; O 166: -1.59 -2.97 0.88; O 144: 2.39 -1.21 -2.47; Ga 38: 1.06 -0.46 -3.49; Ga 28: -3.24 1.30 1.23; In 16: 2.15 2.98 0.84; O 84: -2.34 1.61 -2.58; Ga 44: 1.76 2.33 -2.50; O 91: -3.85 0.02 -0.07; O 81: 1.99 -3.22 -0.78; Ga 47: -1.54 -2.28 -2.73; O 174: -0.85 -3.54 -1.44", "about_this_form": ["A wider search in r²SCAN has since found a lower form at this site and charge."], "O": "atom 94", "is": "the most changed O within 4 Å", "neighbours_(and_how_many_O_each_metal_has)": "Ga at 1.91 Å (4 O), Ga at 1.93 Å (5 O), In at 2.05 Å (5 O)", "from_the_defect_Å": 1.44, "in_the_perfect_film": "Ga at 1.86 Å (5 O), In at 2.09 Å (5 O), In at 2.10 Å (5 O)", "moved_from_there_Å": 1.28, "initial-state_shift_in_r²SCAN_eV": 0.55, "of_which_the_change_from_the_perfect_film_eV": 0.97, "absorption_in_the_perfect_film": {"cross-section_in_Mb_at_every_0.5_eV_from_528_eV": {"r²SCAN, whole hole": "0.00 0.00 0.00 0.00 0.00 0.02 0.06 0.16 0.35 0.57 0.76 0.78 0.66 0.72 0.95 0.97 0.83 0.75 0.69 0.67 0.70 0.69 0.59 0.52 0.51 0.52 0.49 0.46 0.44 0.44 0.46 0.47 0.42 0.35 0.33 0.37 0.38 0.38 0.37 0.35 0.34", "r²SCAN, half a hole": "0.00 0.00 0.00 0.00 0.01 0.04 0.10 0.20 0.33 0.49 0.61 0.61 0.60 0.76 1.04 1.11 0.99 0.89 0.81 0.84 0.93 0.88 0.76 0.66 0.63 0.61 0.59 0.58 0.57 0.58 0.60 0.57 0.48 0.41 0.41 0.42 0.44 0.43 0.41 0.39 0.39", "LAK, whole hole": "0.00 0.00 0.00 0.00 0.00 0.02 0.06 0.17 0.35 0.56 0.75 0.74 0.63 0.74 0.97 0.95 0.80 0.72 0.67 0.65 0.68 0.65 0.57 0.50 0.49 0.50 0.48 0.45 0.44 0.44 0.46 0.47 0.42 0.34 0.32 0.35 0.37 0.38 0.36 0.34 0.32"}, "peaks_in_eV_(and_Mb)": {"r²SCAN, whole hole": "533.3 (0.80), 535.3 (1.00), 538.2 (0.71), 546.4 (0.39)", "r²SCAN, half a hole": "533.2 (0.63), 535.3 (1.12), 538.0 (0.93), 546.1 (0.44)", "LAK, whole hole": "533.2 (0.77), 535.2 (1.00), 538.1 (0.68), 543.4 (0.47), 546.5 (0.38)"}, "edge_eV": {"r²SCAN, whole hole": 531.76, "r²SCAN, half a hole": 531.69, "LAK, whole hole": 531.74}, "mean_energy_eV": {"r²SCAN, whole hole": 538.66, "r²SCAN, half a hole": 538.93, "LAK, whole hole": 538.64}}, "absorption_with_the_defect": {"cross-section_in_Mb_at_every_0.5_eV_from_528_eV": {"r²SCAN, whole hole": "0.00 0.00 0.00 0.00 0.00 0.00 0.02 0.07 0.16 0.36 0.67 0.97 1.17 1.23 1.02 0.78 0.73 0.81 0.80 0.63 0.50 0.53 0.65 0.64 0.52 0.44 0.43 0.43 0.42 0.40 0.37 0.33 0.32 0.35 0.38 0.41 0.43 0.43 0.40 0.39 0.41", "r²SCAN, half a hole": "0.00 0.00 0.00 0.00 0.00 0.01 0.03 0.09 0.20 0.33 0.54 0.78 0.91 1.08 1.19 1.06 1.03 1.12 0.97 0.69 0.58 0.71 0.85 0.79 0.66 0.59 0.57 0.57 0.56 0.50 0.44 0.40 0.38 0.38 0.42 0.46 0.48 0.46 0.44 0.45 0.47", "LAK, whole hole": "0.00 0.00 0.00 0.00 0.00 0.00 0.02 0.08 0.17 0.37 0.69 0.99 1.18 1.23 1.00 0.77 0.71 0.79 0.75 0.57 0.46 0.50 0.61 0.61 0.50 0.42 0.41 0.42 0.41 0.40 0.37 0.34 0.34 0.35 0.37 0.40 0.42 0.41 0.38 0.38 0.40"}, "peaks_in_eV_(and_Mb)": {"r²SCAN, whole hole": "534.4 (1.24), 536.7 (0.83), 539.2 (0.66), 546.2 (0.43)", "r²SCAN, half a hole": "534.9 (1.19), 536.5 (1.12), 539.1 (0.85), 546.0 (0.48)", "LAK, whole hole": "534.3 (1.24), 536.6 (0.80), 539.2 (0.63), 546.2 (0.42)"}, "edge_eV": {"r²SCAN, whole hole": 532.27, "r²SCAN, half a hole": 532.21, "LAK, whole hole": 532.24}, "mean_energy_eV": {"r²SCAN, whole hole": 538.63, "r²SCAN, half a hole": 538.89, "LAK, whole hole": 538.59}}, "change_from_the_perfect_film_eV": {"edge": {"r²SCAN, whole hole": 0.51, "r²SCAN, half a hole": 0.52, "LAK, whole hole": 0.5}, "mean energy": {"r²SCAN, whole hole": -0.03, "r²SCAN, half a hole": -0.04, "LAK, whole hole": -0.06}}, "run_times": ["r²SCAN ground state, with core levels and field gradients, in VASP, 2 runs (179 to 180 atoms): 731 to 1,068 s each on 16 vCPUs (Intel Xeon).", "r²SCAN single point with a core hole, and its absorption at that density, in VASP, 2 runs (179 to 180 atoms): 2,472 to 2,815 s each on 16 vCPUs (AMD EPYC, Intel Xeon).", "r²SCAN single point with half a core hole, and its absorption at that density, in VASP, 2 runs (179 to 180 atoms): 1,829 to 3,740 s each on 16 vCPUs (AMD EPYC).", "LAK single point with a core hole, and its absorption at that density, in VASP, 2 runs (179 to 180 atoms): 2,000 to 2,957 s each on 16 vCPUs (AMD EPYC).", "LAK ground state, with core levels and field gradients, in VASP, 2 runs (179 to 180 atoms): 976 to 1,094 s each on 16 vCPUs (AMD EPYC, Intel Xeon)."]}